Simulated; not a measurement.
{"formula": "V2Sb(PO4)3", "space_group": "C2/c", "property": "refractive index and optical absorption", "method": {"name": "r²SCAN+U by independent particles, moved to HSE06's gap, without excitons, local fields, phonons or spin–orbit coupling", "program": "dft", "known_error": "We have no test on magnets, and in our tests on 54 other crystals with direct gaps over 1.2 eV, it missed the refractive index measured below the gap by 3% on average."}, "notes": ["In a magnet one shift for all transitions is crude, and those within an ion's own shell, which colour many such crystals, are missing. If p, d or f levels of Sb form a band edge, spin–orbit coupling mixes them, which can brighten a weak or forbidden transition, though not one that parity forbids.", "The onsets share the error of HSE06's gap. In our tests on seven magnetic oxides of Ti or V, HSE06's gap was 0.9 to 2.2 eV wider than the measured one.", "The remaining notes are on the crystal's structure and ground state.", "In our tests on oxides, the gap in r²SCAN with a U missed measured ones by 0.5 eV on average, and was about as often too wide as too narrow.", "r²SCAN+U can choose the wrong magnetic order, or give one to a crystal that really has none.", "With a U, an order of the d orbitals can distort a crystal far more than it really does."], "structure": {"cell": {"a": 14.891, "b": 8.585, "c": 8.84, "beta": 124.84}, "sites": [["V", "8f", 0.1029, 0.249, 0.5612], ["Sb", "4c", 0.25, 0.25, 0], ["P", "4e", 0, 0.9611, 0.25], ["P", "8f", 0.1445, 0.3948, 0.2492], ["O", "8f", 0.0413, 0.3418, 0.0692], ["O", "8f", 0.0603, 0.0551, 0.4266], ["O", "8f", 0.0871, 0.146, 0.7587], ["O", "8f", 0.152, 0.3542, 0.4215], ["O", "8f", 0.1584, 0.4246, 0.7521], ["O", "8f", 0.2405, 0.3224, 0.2481]], "relaxed_in": "r²SCAN+U (U = 1 eV on V)", "starting_structure": "a calculated one from the Materials Project"}, "values": {"refractive_index_at_long_wavelengths": 1.83, "electronic_permittivity": 3.36, "refractive_index_at_589_nm": 1.87, "refractive_index_at_589_nm_by_polarisation": {"at 5° from a": 1.83, "along b": 1.84, "nearly perpendicular to the ab plane": 1.95}, "birefringence_at_long_wavelengths": 0.116, "birefringence_at_589_nm": 0.125, "abbe_number": 26, "onset_of_direct_absorption_at_1_per_μm_eV": 3.26, "onset_above_band_gap_eV": 0.13, "onset_of_direct_absorption_at_10_per_μm_eV": 4.2, "direct_absorption_at_589_nm_per_μm": 0, "efficiency_of_an_ideal_solar_cell_0.5_μm_thick_by_direct_absorption_percent": 1.5}, "ground_state": {"method": "r²SCAN+U", "program": "dft", "energy_above_hull_meV_per_atom": 59, "magnetic_order": "antiferromagnetic"}, "notes_on_the_results": {"notes": ["Every transition is moved up by 1.59 eV, which makes the least direct gap 3.21 eV, as in HSE06. The band gap in HSE06 is 3.13 eV, and without phonons nothing is absorbed between the two.", "The transition across r²SCAN+U's least direct gap, at Γ, is forbidden or nearly so: its Kane energy 2|p|²/m is under 0.01 eV. The first transition at that point whose mean Kane energy is 1 eV or more lies 2.42 eV higher.", "The polarisations' onsets lie close together: their spread, from where one reaches 1 per μm to where all do, is 0.02 eV.", "Up to 10 eV, the mean ε₂, smoothed by 0.1 eV, has 7 peaks, of which the lowest in energy and the most prominent are 0.24 at 3.4 eV, 0.90 at 4.3 eV, 3.6 at 5.7 eV and 4.3 at 8.6 eV.", "Sunlight (AM1.5G) offers 1.3 mA/cm² above the band gap of 3.13 eV, of which a film 500 nm thick on a mirror, with no reflection at its front, absorbs 0.6 by direct transitions. With only the radiative loss of a perfect absorber with that gap, a film's efficiency would be 1.5%.", "The remaining notes are on the crystal's structure and ground state.", "The crystal's relaxation began in space group R-3c with 36 atoms in the primitive cell, and didn't keep that symmetry."]}, "run_times": {"this_property": ["HSE06 single point with band energies (36 atoms, 16 k-points, bands at 3 k-points, spin-polarised): 2.0 min on 16 vCPUs (AMD EPYC).", "r²SCAN+U single point with independent-particle optics (36 atoms, 100 k-points, 250 bands, k·p interpolation between the k-points, spin-polarised): 3.7 min on 16 vCPUs (AMD EPYC).", "r²SCAN+U single point with independent-particle optics (36 atoms, 100 k-points, 1 k-point for the optics, 70 empty bands, spin-polarised): 3.2 min on 16 vCPUs (AMD EPYC).", "Together these used 2.4 vCPU-hours."]}}